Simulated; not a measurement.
{"formula": "Y3AuTe2", "space_group": "Fddd", "property": "Mössbauer parameters", "of": {"nucleus": "197Au"}, "method": {"name": "r²SCAN+rVV10", "program": "dft", "known_error": "Those of linear gold(I) were 11 to 38% too small, and those of square-planar gold(III) up to 1.9 mm/s off, most of all where the measured one is near zero."}, "notes": ["Spin–orbit coupling is left out, which can move the gradients at and beside Au and Te. In our tests it moved some heavy elements' by next to nothing, and Bi's in Bi₂Se₃ by over half.", "The line was fitted to shifts from −1.47 to +2.45 mm/s, so one outside that range may be further off."], "structure": {"origin_choice": 2, "cell": {"a": 8.725, "b": 12.165, "c": 25.472}, "sites": [["Y", "16e", 0.3528, 0.125, 0.125], ["Y", "32h", 0.1137, 0.3644, 0.2125], ["Au", "16g", 0.125, 0.125, 0.0415], ["Te", "16g", 0.125, 0.125, 0.3785], ["Te", "16g", 0.125, 0.125, 0.545]], "relaxed_in": "r²SCAN+rVV10", "starting_structure": "a calculated one from the Alexandria database"}, "values": {"sites": {"Au": {"isomer_shift_mm_per_s": null, "quadrupole_splitting_mm_per_s": -0.63, "Vzz_1e21_V_per_m2": -5.71, "asymmetry": 0.46, "Vzz_axis": "at 48° to its shortest bond (to Y)"}}}, "ground_state": {"method": "r²SCAN+rVV10", "program": "dft", "energy_above_hull_meV_per_atom": 45, "magnetic_order": "none"}, "notes_on_the_results": {"notes": ["The parameters are for atoms at rest. Velocities are for the γ ray of 77.3 keV. The splitting has the sign of eQVzz, for the ground level's tabulated quadrupole moment Q of +547 mb (Stone, IAEA, INDC(NDS)-0833, 2021).", "At Au the isomer shift comes out as +8.06 mm/s.", "At Au, a coarser mesh of k-points changes the quadrupole splitting by 0.04 mm/s.", "By Löwdin's projections in the DFT code, Au's d orbitals hold 9.54 electrons, and dxy + dx²−y² − (dxz + dyz)/2 − dz² is −0.01, with z along the axis of Vzz. These counts move charge from anions to cations, so they compare only between sites with like neighbours, and to about 0.03 electron. A positive imbalance makes Vzz more positive, but uneven p orbitals, which aren't counted, often outweigh it.", "The isomer shift is against a source in Pt, from the density at the nucleus by a straight line that is fitted to the measured shifts of 12 sites. It misses those by nearly a fifth of their range, so the shift isn't given as a value."]}, "run_times": {"this_property": ["r²SCAN+rVV10 single point with electric field gradients (24 atoms, 288 k-points): 50 s on 16 vCPUs (Intel Xeon).", "r²SCAN+rVV10 single point with electric field gradients on a coarser k-mesh as a check (24 atoms, 135 k-points): 3.7 min on 4 vCPUs (Intel Xeon).", "r²SCAN+rVV10 single point (24 atoms, 135 k-points): 62 s on 16 vCPUs (Intel Xeon).", "Together these used 45 vCPU-minutes."]}}